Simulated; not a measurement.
{"formula": "Nb2RhPt", "space_group": "P4/mmm", "property": "optical response and colour of a metal", "method": {"name": "r²SCAN", "program": "dft", "known_error": "In our tests on 21 metals, its reflectance near 633 nm missed the measured one by 4 percentage points in the median, but by 19 to 28 in copper, TiN and AuAl₂, and in an earlier test by 38 in VN."}, "notes": ["The spectrum is that of independent particles, without local fields or spin–orbit coupling. The free electrons' damping isn't calculated, but taken as 0.1 eV. The transitions between bands are smeared by 0.1 eV, and their lifetimes, which would smooth peaks and dips, are left out.", "A reflectance is a flat surface's at normal incidence, and the colour is that of its mirror reflection in daylight. They and ε are means over polarisations. The film is free-standing and has that mean ε, and the sunlight is AM1.5G. The sphere is far smaller than the wavelength, and a value for a range is a mean over photon energy.", "The lowest plasmon is taken as the first energy at which ε₁ rises through zero with an ε₂ under 2, or under 5 if that zero is sharp. The strongest peak of energy loss can lie far higher. Over 8 eV ε₁ often grazes zero, so the plasmon can be many eV wide, and another zero could have counted. Its energy hasn't been tested against measurement."], "structure": {"cell": {"a": 3.987, "c": 3.995}, "sites": [["Nb", "2e", 0, 0.5, 0.5], ["Rh", "1a", 0, 0, 0], ["Pt", "1c", 0.5, 0.5, 0]], "relaxed_in": "r²SCAN", "starting_structure": "a calculated one from the Alexandria database"}, "values": {"unscreened_plasma_energy_of_free_electrons_eV": 7.13, "polarisation_of_plasmon_and_onset": "none, as they are those of the mean ε", "lowest_plasmon_eV": 13.08, "interband_onset_eV": null, "reflectance_percent": {"450 nm": 59, "550 nm": 64, "633 nm": 63, "650 nm": 63}, "permittivity_at_633_nm": {"ε1": -3.9, "ε2": 37}, "interband_ε2": {"0.5 eV": 23, "0.75 eV": 18, "1 eV": 20, "1.25 eV": 24, "1.5 eV": 32, "2 eV": 36, "3 eV": 18, "5 eV": 13}, "plasmonic_quality_−ε1/ε2_at_633_nm": 0.1, "colour_CIELAB": {"L*": 84, "a*": -1, "b*": 4, "C*": 4}, "sunlight_absorbed_by_an_opaque_piece_percent": 35, "daylight_through_a_10_nm_film_percent": 14, "width_of_hyperbolic_range_eV": 0.0, "absorption_of_a_small_sphere_in_water_um2_per_um3": {"400 to 700 nm": 11, "700 to 1350 nm": 4.6}, "mean_interband_ε2_from_800_to_2500_nm": 22}, "ground_state": {"method": "r²SCAN", "program": "dft", "energy_above_hull_meV_per_atom": 0, "magnetic_order": "none"}, "notes_on_the_results": {"notes": ["The free electrons' plasma energy is 7.13 eV (7.1 across c and 7.2 along c). The mean ε₁ first rises through zero at 1.29 eV, but with an ε₂ of 27 that is too damped to count as a plasmon. The lowest zero that is sharp, or has little loss, is the plasmon at 13.08 eV.", "Up to 8 eV, the mean ε₂ of the transitions between bands has a local peak of 37 at 1.8 eV. It is already over 1 at 0.3 eV, the lowest energy that is looked at, so no onset is given. A clear window, in which it stays under 1 just above the plasmon, is looked for only where the plasmon lies under 5 eV.", "At 633 nm, by axis, ε is −7.7 + 45i across c and 3.8 + 22i along c. Depending on the polarisation, it reflects 69% across c and 52% along c, a contrast of 16 points by the unrounded values.", "The absorption of a small sphere of it in water has no strong, clear peak between 0.5 and 5 eV, but rises to 42 μm² per μm³ by 5 eV. The sphere's plasmon needs ε₁ near −3.5 and a small ε₂.", "From 2.70 eV to 4.81 eV, ε₁ is negative for one polarisation and positive for another, and that is the widest of several such stretches. But to count as hyperbolic it has to be larger in size than ε₂ in both, and no such range is 0.05 eV wide. Within that stretch it comes nearest at 3.66 eV, where ε is −4.7 + 17i across c and 3.4 + 15i along c."]}, "run_times": {"this_property": ["r²SCAN single point with independent-particle optics (4 atoms, 896 k-points, 448-point k-mesh for the optics, 72 bands, k·p interpolation between the k-points): 17 s on 4 vCPUs (AMD EPYC)."]}}